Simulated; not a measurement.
{"formula": "Mn3B2", "space_group": "P4/mbm", "property": "plasma frequency and Fermi velocity", "method": {"name": "r²SCAN", "program": "The DFT code and BoltzTraP2 26.3.1", "known_error": "In our tests on 28 metals, its plasma frequencies missed the measured ones by 13% in the median and were mostly too high, most of all in the magnets Fe and FeSn, at 1.7 and 2.6 times the measured."}, "notes": ["BoltzTraP2 interpolated the bands from 539 irreducible k-points. The sums over the Fermi surface are at 300 K, without spin–orbit coupling. The plasma frequency is Drude's, unscreened. All electrons are taken to have one mean free path λ, which isn't calculated. Correlations that make electrons heavier are left out.", "These are the figures of the magnetic order that is given, and can change much with that order.", "The remaining notes are on the crystal's structure and ground state.", "r²SCAN can give a metal moments that are too large, or that the real one lacks, and can choose the wrong order."], "values": {"plasma_frequency_eV": 3.49, "rms_fermi_velocity_1e5_m_per_s": 2.65, "resistivity_times_mean_free_path_1e-16_ohm_m2": 12.1, "lowest_plasma_frequency_eV": 3.28, "highest_plasma_frequency_eV": 3.87, "resistivity_times_mean_free_path_along_best_axis_1e-16_ohm_m2": 10.3, "resistivity_times_mean_free_path_along_worst_axis_1e-16_ohm_m2": 13.2, "spin_polarisation_of_current_percent": 10}, "structure": {"cell": {"a": 5.468, "c": 2.959}, "sites": [["Mn", "2a", 0, 0, 0], ["Mn", "4h", 0.1726, 0.6726, 0.5], ["B", "4g", 0.3824, 0.8824, 0]], "relaxed_in": "r²SCAN", "starting_structure": "a calculated one from the Open Quantum Materials Database"}, "ground_state": {"method": "r²SCAN", "program": "dft", "energy_above_hull_meV_per_atom": 78, "magnetic_order": "ferromagnetic"}, "notes_on_the_results": {"notes": ["The plasma frequency is 3.28 eV in the ab plane and 3.87 along c, with a root mean square of 3.49.", "The resistivity times λ is 13.2 × 10⁻¹⁶ Ω m² in the ab plane and 10.3 along c, with a harmonic mean of 12.1.", "The mean plasma frequency is 2.59 eV for the majority spin and 2.33 eV for the minority spin, which add in squares. In these sums the two spins have 0.46 and 0.13 states per eV and atom, with root-mean-square velocities of 2.22 and 3.82 × 10⁵ m/s. With one relaxation time, the current's spin polarisation is 10%, in favour of the majority spin."]}, "run_times": {"this_property": ["r²SCAN single point with band energies, 5 runs (10 atoms, 1,000 k-points, spin-polarised): from 10 s (bands at 90 k-points) to 18 s (bands at 539 k-points) on 16 vCPUs (AMD EPYC), summing to 73 s.", "BoltzTraP2, band interpolation and Boltzmann transport, 3 runs (10 atoms, 14 bands): from 6 s (90 irreducible k-points) to 8 s (539 irreducible k-points) on 4 vCPUs (AMD EPYC), summing to 20 s.", "Together these used 21 vCPU-minutes."]}}